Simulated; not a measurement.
{"formula": "C10H18O2", "space_group": "P2_1", "property": "electric field gradients and quadrupole couplings", "method": {"name": "r²SCAN+rVV10", "program": "dft", "known_error": "In our tests on 74 crystals, 83 quadrupole couplings of various elements lay typically 10% from the measured ones, and within 25% four times in five, though small ones can be far off."}, "notes": ["The gradients are for atoms at rest. Vzz is the tensor's principal value of largest size. A coupling is the size of eQVzz/h, for the isotope's tabulated quadrupole moment Q (Stone, IAEA, INDC(NDS)-0833, 2021). A site's number counts its element's sites in the structure's order.", "Our tests had no ²H. Where water or a CH₃, NH₃ or NH₄ group turns, a measured coupling is an average, and can be far smaller.", "The remaining notes are on the crystal's structure and ground state.", "In a crystal of molecules, the gap in r²SCAN+rVV10 was typically 35 to 45% narrower than by G₀W₀ in our tests."], "caution": "Some of these results are doubtful; see the notes after them.", "values": {"sites": {"C1": {"Vzz_1e21_V_per_m2": 5.79, "asymmetry": 0.23}, "C2": {"Vzz_1e21_V_per_m2": 3.3, "asymmetry": 0.33}, "C3": {"Vzz_1e21_V_per_m2": 0.83, "asymmetry": 0.52}, "C4": {"Vzz_1e21_V_per_m2": -0.47, "asymmetry": 0.59}, "C5": {"Vzz_1e21_V_per_m2": -0.46, "asymmetry": 0.65}, "C6": {"Vzz_1e21_V_per_m2": 0.39, "asymmetry": 0.27}, "C7": {"Vzz_1e21_V_per_m2": 0.38, "asymmetry": 0.46}, "C8": {"Vzz_1e21_V_per_m2": 0.65, "asymmetry": 0.88}, "C9": {"Vzz_1e21_V_per_m2": -0.56, "asymmetry": 0.74}, "C10": {"Vzz_1e21_V_per_m2": 0.33, "asymmetry": 0.92}, "H1": {"Vzz_1e21_V_per_m2": 2.66, "asymmetry": 0.01, "isotope": "2H", "quadrupole_coupling_size_MHz": 0.183, "highest_NQR_line_MHz": 0.138}, "H2": {"Vzz_1e21_V_per_m2": 2.75, "asymmetry": 0.03, "isotope": "2H", "quadrupole_coupling_size_MHz": 0.19, "highest_NQR_line_MHz": 0.144}, "H3": {"Vzz_1e21_V_per_m2": 2.8, "asymmetry": 0.03, "isotope": "2H", "quadrupole_coupling_size_MHz": 0.193, "highest_NQR_line_MHz": 0.147}, "H4": {"Vzz_1e21_V_per_m2": 3.77, "asymmetry": 0.17, "isotope": "2H", "quadrupole_coupling_size_MHz": 0.261, "highest_NQR_line_MHz": 0.206}, "H5": {"Vzz_1e21_V_per_m2": 2.83, "asymmetry": 0.03, "isotope": "2H", "quadrupole_coupling_size_MHz": 0.195, "highest_NQR_line_MHz": 0.148}, "H6": {"Vzz_1e21_V_per_m2": 2.76, "asymmetry": 0.03, "isotope": "2H", "quadrupole_coupling_size_MHz": 0.191, "highest_NQR_line_MHz": 0.145}, "H7": {"Vzz_1e21_V_per_m2": 2.8, "asymmetry": 0.03, "isotope": "2H", "quadrupole_coupling_size_MHz": 0.194, "highest_NQR_line_MHz": 0.146}, "H8": {"Vzz_1e21_V_per_m2": 2.72, "asymmetry": 0.03, "isotope": "2H", "quadrupole_coupling_size_MHz": 0.188, "highest_NQR_line_MHz": 0.142}, "H9": {"Vzz_1e21_V_per_m2": 2.8, "asymmetry": 0.02, "isotope": "2H", "quadrupole_coupling_size_MHz": 0.193, "highest_NQR_line_MHz": 0.146}, "H10": {"Vzz_1e21_V_per_m2": 2.7, "asymmetry": 0.02, "isotope": "2H", "quadrupole_coupling_size_MHz": 0.187, "highest_NQR_line_MHz": 0.141}, "H11": {"Vzz_1e21_V_per_m2": 2.77, "asymmetry": 0.02, "isotope": "2H", "quadrupole_coupling_size_MHz": 0.192, "highest_NQR_line_MHz": 0.145}, "H12": {"Vzz_1e21_V_per_m2": 2.68, "asymmetry": 0.04, "isotope": "2H", "quadrupole_coupling_size_MHz": 0.185, "highest_NQR_line_MHz": 0.141}, "H13": {"Vzz_1e21_V_per_m2": 2.78, "asymmetry": 0.05, "isotope": "2H", "quadrupole_coupling_size_MHz": 0.192, "highest_NQR_line_MHz": 0.146}, "H14": {"Vzz_1e21_V_per_m2": 2.65, "asymmetry": 0.01, "isotope": "2H", "quadrupole_coupling_size_MHz": 0.183, "highest_NQR_line_MHz": 0.138}, "H15": {"Vzz_1e21_V_per_m2": 2.78, "asymmetry": 0.03, "isotope": "2H", "quadrupole_coupling_size_MHz": 0.192, "highest_NQR_line_MHz": 0.145}, "H16": {"Vzz_1e21_V_per_m2": 2.77, "asymmetry": 0.03, "isotope": "2H", "quadrupole_coupling_size_MHz": 0.192, "highest_NQR_line_MHz": 0.145}, "H17": {"Vzz_1e21_V_per_m2": 2.64, "asymmetry": 0.02, "isotope": "2H", "quadrupole_coupling_size_MHz": 0.183, "highest_NQR_line_MHz": 0.138}, "H18": {"Vzz_1e21_V_per_m2": 2.68, "asymmetry": 0.02, "isotope": "2H", "quadrupole_coupling_size_MHz": 0.185, "highest_NQR_line_MHz": 0.14}, "O1": {"Vzz_1e21_V_per_m2": -16.9, "asymmetry": 0.86, "Vzz_axis": "at 90° to the line to its nearest atom, an H", "isotope": "17O", "quadrupole_coupling_size_MHz": 10.4, "highest_NQR_line_MHz": 2.83}, "O2": {"Vzz_1e21_V_per_m2": -17.0, "asymmetry": 0.23, "Vzz_axis": "along b", "isotope": "17O", "quadrupole_coupling_size_MHz": 10.5, "highest_NQR_line_MHz": 3.13}}}, "structure": {"cell": {"a": 5.264, "b": 9.515, "c": 9.166, "beta": 91.13}, "sites": [["C", "2a", 0.1088, 0, 0.2493], ["C", "2a", 0.1672, 0.2248, 0.3932], ["C", "2a", 0.1798, 0.2219, 0.1121], ["C", "2a", 0.2231, 0.4506, 0.2512], ["C", "2a", 0.2408, 0.1411, 0.2547], ["C", "2a", 0.2535, 0.1459, 0.5301], ["C", "2a", 0.2718, 0.1402, 0.9803], ["C", "2a", 0.2655, 0.8695, 0.2436], ["C", "2a", 0.2899, 0.3699, 0.39], ["C", "2a", 0.3014, 0.3673, 0.1177], ["H", "2a", 0.0276, 0.7341, 0.8957], ["H", "2a", 0.0184, 0.4702, 0.2461], ["H", "2a", 0.1801, 0.0376, 0.9693], ["H", "2a", 0.1783, 0.6616, 0.6459], ["H", "2a", 0.1572, 0.7838, 0.194], ["H", "2a", 0.1651, 0.0422, 0.5369], ["H", "2a", 0.201, 0.2064, 0.6261], ["H", "2a", 0.2294, 0.4267, 0.4872], ["H", "2a", 0.2347, 0.1988, 0.8796], ["H", "2a", 0.2515, 0.4235, 0.0168], ["H", "2a", 0.3172, 0.5531, 0.2531], ["H", "2a", 0.31, 0.8396, 0.357], ["H", "2a", 0.4456, 0.8864, 0.1898], ["H", "2a", 0.4464, 0.1235, 0.2602], ["H", "2a", 0.4597, 0.1321, 0.5321], ["H", "2a", 0.477, 0.1228, 0.9896], ["H", "2a", 0.4961, 0.3568, 0.3994], ["H", "2a", 0.509, 0.3545, 0.1192], ["O", "2a", 0.1024, 0.7462, 0.6045], ["O", "2a", 0.1242, 0.4939, 0.7487]], "relaxed_in": "r²SCAN+rVV10", "starting_structure": "a measured one from the Crystallography Open Database"}, "ground_state": {"method": "r²SCAN+rVV10", "program": "dft", "energy_above_hull_meV_per_atom": 89, "magnetic_order": "none"}, "notes_on_the_results": {"notes": ["By Löwdin's projections, O1's p orbital along the axis of Vzz holds 1.92 electrons, and the two across it 1.50 each on average; O2's p orbital along the axis of Vzz holds 1.84 electrons, and the two across it 1.45 each on average. These counts move charge from anions to cations, so they compare only between sites with like neighbours, and to about 0.03 electron. In our tests such counts followed large changes of a gradient, but not always those of about 10%.", "Where the asymmetry is near 1, Vzz's sign and axis say little.", "The remaining notes are on the crystal's structure and ground state.", "Its volume ends 7% smaller than in the measured structure from which it began. The calculation leaves out thermal and zero-point expansion."]}, "run_times": {"this_property": ["r²SCAN+rVV10 single point with electric field gradients (60 atoms, 90 k-points): 24 s on 16 vCPUs (Intel Xeon).", "r²SCAN+rVV10 single point (60 atoms, 90 k-points): 29 s on 16 vCPUs (AMD EPYC).", "Together these used 14 vCPU-minutes."]}}